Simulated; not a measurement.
{"formula": "RbNbO3", "space_group": "P4mm", "property": "effective masses", "method": {"name": "r²SCAN without spin–orbit coupling or phonons, as the bare bands' conductivity masses, averaged over each edge's carriers at 300 K", "program": "The DFT code and BoltzTraP2 26.3.1", "known_error": "In our tests against HSE06 with spin–orbit coupling, r²SCAN's mean masses were 8% off for the electrons of 12 semiconductors and 13% off for the holes of nine, which were mostly too light."}, "notes": ["A carrier's mass is the harmonic mean over directions.", "The distance to the next band is the least at one k-point, among the states within 0.1 eV of the edge.", "Values are capped at 50 mₑ. A heavier mass is only rough, and the interpolation's noise can make it far too light.", "The remaining notes are on the crystal's structure and ground state.", "The measured crystal that matches it was made under high pressure, and may be only metastable at normal pressure.", "A real form can lie above another if it is made at high pressure or temperature. DFT can also misrank two forms, as r²SCAN puts rutile above anatase, and hcp Co above bcc.", "The gap in r²SCAN is typically 20 to 30% too narrow, by our tests."], "caution": "The crystal's structure or ground state is in some doubt; see the notes after the results.", "values": {"electron_mass_mₑ": 0.54, "electron_masses_by_direction_mₑ": {"in the ab plane": 0.36, "along c": "over 50"}, "electron_density_of_states_mass_mₑ": 1.8, "effective_density_of_conduction_states_at_300_K_per_cm3": 6e+19, "conduction_bottom_at": "Γ", "distance_to_the_next_conduction_band_eV": 2.42, "hole_mass_mₑ": 1.6, "hole_masses_by_direction_mₑ": {"in the ab plane": 1.1, "along c": "over 50"}, "hole_density_of_states_mass_mₑ": 4.1, "effective_density_of_valence_states_at_300_K_per_cm3": 2.1e+20, "valence_top_at": "A", "distance_to_the_next_valence_band_eV": 1.41}, "structure": {"cell": {"a": 3.837, "c": 5.506}, "sites": [["Rb", "1a", 0, 0, 0], ["Nb", "1b", 0.5, 0.5, 0.5083], ["O", "1b", 0.5, 0.5, 0.1854], ["O", "2c", 0.5, 0, 0.5974]], "relaxed_in": "r²SCAN", "starting_structure": "a measured one from the Crystallography Open Database"}, "ground_state": {"method": "r²SCAN", "program": "dft", "energy_above_hull_meV_per_atom": 19, "magnetic_order": "none"}, "notes_on_the_results": {"notes": ["Electrons, whose edge lies at Γ: 0.36 mₑ in the ab plane and 960 along c, with a harmonic mean of 0.54. Their density-of-states mass, with all bands and valleys, is 1.80 mₑ. At the edge's own wavevector, the next band lies 2.58 eV higher. Among the states within 0.1 eV of the edge, that vertical distance falls to about 2.42 eV.", "Holes, whose edge lies at A: 1.08 mₑ in the ab plane and over 29000 along c, with a harmonic mean of 1.62. Their density-of-states mass, with all bands and valleys, is 4.07 mₑ. At the edge's own wavevector, the next band lies 1.72 eV lower. Among the states within 0.1 eV of the edge, that vertical distance falls to about 1.41 eV.", "The remaining notes are on the crystal's structure and ground state.", "The crystal's relaxation moved far from the starting structure.", "Its volume ends 17% larger and its cell's c ends 28% longer than in the measured structure from which it began, which is beyond the usual error.", "The crystal lies 19 meV per atom above another structure of this formula, a measured one (COD 1530739) in space group P-1."]}, "run_times": {"this_property": ["r²SCAN single point with band energies, 7 runs (5 atoms, 100 k-points): from 6 s (bands at 2 k-points) to 11 s (bands at 320 k-points) on 4 vCPUs (AMD EPYC), summing to 57 s.", "BoltzTraP2, band interpolation and Boltzmann transport (5 atoms, 2 bands, 638 irreducible k-points): 38 s on 4 vCPUs (AMD EPYC).", "Together these used 6.3 vCPU-minutes."]}}